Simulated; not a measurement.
{"formula": "BiSb3Se6", "space_group": "P2_1/m", "property": "point defect", "of": {"defect": "Te on Sb's site", "site": ["Sb", "2e", 0.3521, 0.25, 0.9323]}, "method": {"name": "DD-RSH-CAM supercell at one k-point, with the atoms held where r²SCAN+rVV10 left them after a search in PBEsol, and corrected for its size", "program": "VASP 6.6.1, with our DFT code for the band gap and the permittivities, and pydefect 0.10.1 for the correction", "known_error": "Seventeen donors' levels were 0.19 eV from measured ones on average, but the six deeper than 0.1 eV were 0.4 off and the worst 1.7."}, "notes": ["Charges from +1 to −1 were calculated, in a supercell of 60 atoms whose images lie 11.9 Å apart. There, at one mean-value k-point, away from Γ, VASP relaxed 13 defect structures with PBEsol, and then, with r²SCAN+rVV10, the best at each charge that the defect held. A relaxation stops, often at its first step in the second functional, once it is predicted to gain under 4 meV more in the first or 8 meV in the second, and that gain is counted. One that runs out of steps may have up to 50 meV left. The size correction (after Kumagai and Oba) uses a static permittivity of 31 to 135 by axis. Of three sites it is on the one that is lowest at a charge of +1, by 0.08 and 0.15 eV in PBEsol. Its other charges were started only there, and on another site its levels may differ.", "Only the nearest neighbours are listed, so longer bonds may be left out.", "The remaining notes are on the crystal's structure and ground state.", "The ground state's band edges weren't searched for again with spin–orbit coupling, so its gap with that may be too wide. The ground state's two gaps alone don't show whether spin–orbit coupling has inverted the bands.", "Without spin–orbit coupling, the gap in r²SCAN+rVV10 of a compound of Pb, Bi or Po can be far wider than the real one, as it is in PbTe and Bi₂Te₃.", "With spin–orbit coupling a gap in r²SCAN+rVV10 is usually too narrow, unless the bands are inverted, so it needn't be nearer the real one than the gap without."], "values": {"host_band_gap_eV": 0.76, "stable_charges": [1, -1], "transition_levels": [{"charges": "+1/-1", "above_valence_band_eV": 0.51, "below_conduction_band_eV": 0.25}]}, "structure": {"cell": {"a": 11.912, "b": 4.034, "c": 12.282, "beta": 105.68}, "sites": [["Bi", "2e", 0.1757, 0.25, 0.4963], ["Sb", "2e", 0.3521, 0.25, 0.9323], ["Sb", "2e", 0.5865, 0.25, 0.6448], ["Sb", "2e", 0.9426, 0.25, 0.1678], ["Se", "2e", 0.1313, 0.25, 0.9836], ["Se", "2e", 0.2521, 0.25, 0.2946], ["Se", "2e", 0.5859, 0.25, 0.9066], ["Se", "2e", 0.6128, 0.25, 0.4397], ["Se", "2e", 0.7589, 0.25, 0.2428], ["Se", "2e", 0.975, 0.25, 0.6204]], "relaxed_in": "r²SCAN+rVV10", "starting_structure": "a calculated one from the Alexandria database"}, "ground_state": {"method": "r²SCAN+rVV10", "program": "our DFT code", "energy_above_hull_meV_per_atom": 23, "magnetic_order": "none"}, "notes_on_the_results": {"notes": ["VASP then ran DD-RSH-CAM on three of the defect's structures and on the perfect cell, with the atoms held. Those are the states that were stable in r²SCAN or might become so, and the hybrid hasn't tested any other charge. The valence-band top is the perfect cell's highest level, moved by r²SCAN's step from its k-point to the true top, and the gap of 0.8 eV is DD-RSH-CAM's by our DFT code. These values leave out spin–orbit coupling, which narrows the ground state's gap by 0.24 eV. DD-RSH-CAM's share of exact exchange falls from 100% at short range to 6% at long range, which is the inverse of the crystal's electronic permittivity, and is half way between at 0.4 Å.", "As the Fermi level rises through the gap, the defect's charge goes from +1 to −1. (+1/−1) lies 0.51 eV above the valence-band top and 0.25 eV below the conduction-band bottom. It takes more than one electron at once (negative U), and there the charge 0 lies 0.15 eV higher.", "Counting from the valence-band top, the study from r²SCAN+rVV10's energies, in HSE06's gap of 0.8 eV, has (+1/−1) at 0.58 eV. That puts (+1/−1) 0.25 eV below HSE06's conduction-band bottom.", "At a charge of +1, it has 6 Se at 2.74 to 2.94 Å, where Sb had 6 Se at 2.78 to 2.98 Å. At a charge of −1, it has 4 Se at 2.70 to 2.95 Å, where Sb had 6 Se at 2.78 to 2.98 Å (of which 2 Se are now 3.44 to 3.65 Å away), and one Se atom has moved 0.9 Å away from the defect's site."]}, "run_times": {"this_property": ["Our DFT code, r²SCAN DFPT permittivity and Born charges with their ground state (20 atoms, 48 k-points, 144-point k-mesh for the density and further k-points of its own for the field's response): 22 s on one H100 GPU.", "Our DFT code, RPA@r²SCAN dielectric matrix at one q-point with its ground state (20 atoms, 2 k-points, 2,370 empty bands, 100 eV screening cutoff): 98 s on 16 vCPUs (AMD EPYC).", "Our DFT code, DD-RSH-CAM single point (20 atoms, 36 k-points): 37 min on 32 vCPUs (Intel Xeon).", "Our DFT code, DD-RSH-CAM's screened stand-in single point with band energies (20 atoms, 36 k-points, bands at 8 k-points): 5.1 h on 32 vCPUs (Intel Xeon).", "Our DFT code, r²SCAN single point, 2 runs (20 atoms): 9 s (18 k-points) and 41 s (72 k-points) on 4 vCPUs.", "Our DFT code, r²SCAN single point with band energies, 2 runs (20 atoms, 48 k-points): 61 s (bands at 26 k-points) and 90 s (bands at 101 k-points) on 4 vCPUs (Intel Xeon 6975P-C).", "Our DFT code, r²SCAN single point with band energies (20 atoms, 48 k-points, bands at 53 k-points): 3 s on one H100 GPU.", "Our DFT code, HSE06 single point with band energies (20 atoms, 36 k-points, bands at 7 k-points): 2.4 h on 32 vCPUs (Intel Xeon).", "Our DFT code, r²SCAN single point with band energies (20 atoms, 36 k-points, bands at 4 k-points): 65 s on 4 vCPUs (Intel Xeon).", "Our DFT code, r²SCAN DFPT Γ-point phonons, permittivity and Born charges with their ground state (20 atoms, 48 k-points, 144-point k-mesh for the density and further k-points of its own for the field's response): 6.9 min on 16 vCPUs (AMD EPYC).", "Our DFT code, r²SCAN DFPT Γ-point phonons with their ground state (20 atoms, 180 k-points): 5.4 min on 16 vCPUs (AMD EPYC).", "pydefect, finite-size charge corrections, 14 runs: 2 to 3 s each on 4 vCPUs, summing to 31 s.", "Its runs, timed or not, include those on the perfect crystal, and the semilocal search for the defect's structures."]}}